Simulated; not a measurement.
{"formula": "Cu2PdF8", "space_group": "P2_1/c", "property": "magnetic ordering temperature, exchange couplings and magnons", "method": {"name": "r²SCAN+U (U = 3 eV on Cu) fit to collinear orders' energies, with a classical Monte Carlo", "program": "The DFT code and UppASD 6.0.2", "known_error": "Our tests had too few crystals with such spins to give its error."}, "notes": ["These values belong to the calculated collinear order, which may well not be the real one, and another order would have others.", "The couplings are from the energies of collinear orders, with the relaxed crystal held. 21 runs were made, in cells of up to 44 atoms. The k-meshes have 16 to 48 points.", "The Curie–Weiss temperature is much rougher than an ordering temperature, and can have the wrong sign where couplings compete.", "With the same couplings, quantum spins S would have mean-field and Curie–Weiss temperatures (S + 1)/S times as large as these classical ones.", "With a U the couplings and magnons may still be too strong. Classical spins order too low, which can hide that in the temperature.", "The remaining notes are on the crystal's structure and ground state.", "In our tests on five chlorides and bromides, the gap in r²SCAN with a U was up to 1.5 eV too narrow. We have tested no fluoride, whose gap may be several eV too narrow.", "r²SCAN+U can choose the wrong magnetic order, or give one to a crystal that really has none.", "Where Cu is beyond divalent, the gap and the moments can be false: r²SCAN with a U gave both to LaCuO₃, whose films are paramagnetic metals (Wang et al., arXiv:2504.07369, 2025)."], "caution": "Some of these results are doubtful; see the notes after them.", "structure": {"cell": {"a": 4.859, "b": 11.745, "c": 5.265, "beta": 114.74}, "sites": [["Cu", "4e", 0.3036, 0.1701, 0.612], ["Pd", "2a", 0, 0, 0], ["F", "4e", 0.0097, 0.5904, 0.1985], ["F", "4e", 0.0708, 0.137, 0.8329], ["F", "4e", 0.5032, 0.7206, 0.11], ["F", "4e", 0.5767, 0.0244, 0.7838]], "relaxed_in": "r²SCAN+U (U = 3 eV on Cu)", "starting_structure": "a guess, made by putting other elements into another crystal's structure, and relaxing or resizing it with learned potentials"}, "values": {"neel_temperature_K": null}, "ground_state": {"method": "r²SCAN+U", "program": "dft", "energy_above_hull_meV_per_atom": 31, "magnetic_order": "antiferromagnetic"}, "notes_on_the_results": {"notes": ["Without a U, this fit gave KCuF₃ five times its measured temperature, so with spins on Cu none of the figures below is given as a value.", "They are fitted to E = −Σ J e·e over pairs of unit vectors, so a positive J favours parallel spins. There are 12 couplings, out to 7.1 Å, which take in those of longer bonds. The fit has no separate term for one bond within that reach, at 6.69 Å, so its coupling is either missing or taken in by others. The fit misses the energies by 0.00 meV per spin, where those energies span 7.1 meV per spin. The spins are Cu 1.0 μB, by the orders' net moments. One of the orders lies 0.14 meV per spin below the calculated order.", "The chief couplings in meV, each with the first atom's number of such neighbours and how their spins lie: Cu–Cu −3.25 (2 at 3.23 Å, opposed), −0.01 (1 at 4.78 Å, parallel), −0.11 (1 at 4.81 Å, parallel), +0.01 (2 at 4.83 Å, opposed), −0.01 (2 at 4.86 Å, parallel), +0.16 (2 at 5.26 Å, parallel), −0.04 (1 at 5.47 Å, parallel), −0.02 (2 at 5.47 Å, parallel), 0.00 (2 at 6.16 Å, opposed), −0.01 (2 at 6.95 Å, opposed), +0.05 (2 at 6.99 Å, opposed), +0.67 (1 at 7.09 Å, parallel).", "All of one atom's couplings add up to: Cu +7.16 meV. In such a sum each counts as positive where it favours this order. In the model, parallel spins lie 6.4 meV per spin above this order, with the structure held.", "Cooled in UppASD, the model ends in another collinear order, 0.14 meV per spin below this order. That gain is 3.8% of the cooled state's energy. In that state the Cu–Cu pairs at 4.86 Å that are parallel in this order have a mean cosine of −1.00, and the Cu–Cu pairs at 5.47 Å that are parallel in this order have a mean cosine of −1.00.", "In a classical Monte Carlo (UppASD) the cooled state orders at 10 K, against 29 K in mean field. That state isn't the collinear order that was calculated. The Curie–Weiss temperature is −22 K for these classical spins.", "The remaining notes are on the crystal's structure and ground state.", "The crystal's relaxation moved far from the starting structure."]}, "run_times": {"this_property": ["r²SCAN+U single point, 21 runs (spin-polarised): from 10 s (22 atoms, 48 k-points) to 52 s (44 atoms, 16 k-points) on 16 vCPUs, summing to 10 min.", "UppASD, classical Heisenberg Monte Carlo temperature scan with the model's ground state (4 spins and 40 couplings per cell, supercells of some thousands of spins): 54 s on 16 vCPUs (AMD EPYC).", "Together these used 3.0 vCPU-hours."]}}